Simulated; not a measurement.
{"material": "amorphous Ge₄₇In₁₉Se₃₄", "nominal_atomic_percent": {"Ge": 47.0, "In": 19.0, "Se": 34.0}, "how_its_cells_were_made": "A learned potential (a NEP) cooled 6 melts of about 100 atoms (starting temperature 1200 K) at 0.7 K/ps, under 0.3 GPa, and another, PET-MAD, annealed them. VASP, in r²SCAN+rVV10 without spin, then relaxed each glass's atoms and volume at 0 K. The melts were cooled under a load, which was chosen to bring six trial glasses near their measured densities. So fast a quench leaves more disorder than a real glass has, and the composition may really crystallise or unmix.", "cell": "Number 4 of 6. One cell's values scatter about the glass's.", "atoms_in_the_cell": {"Ge": 48, "In": 20, "Se": 35}, "structure": {"method": "A learned potential's quench, last relaxed in r²SCAN+rVV10 by our DFT code.", "cubic_cell_side_angstrom": 13.818, "positions_angstrom": {"Ge": [[8.93, 9.62, 6.18], [6.62, 1.38, 8.04], [3.43, 4.64, 4.28], [2.35, 3.01, 2.75], [0.32, 2.38, 10.14], [10.41, 0.5, 3.44], [3.43, 10.35, 12.41], [10.86, 9.24, 7.67], [12.52, 7.78, 6.52], [13.64, 0.39, 11.67], [10.52, 4.05, 2.59], [11.04, 4.35, 4.97], [0.63, 1.63, 3.79], [3.88, 8.47, 10.78], [11.29, 1.05, 12.15], [11.63, 7.81, 11.22], [13.11, 2.97, 5.34], [9.38, 9.74, 3.73], [8.02, 4.56, 10.35], [10.74, 7.88, 2.82], [6.67, 9.42, 7.34], [12.08, 2.16, 8.75], [12.1, 6.58, 4.39], [1.47, 4.69, 13.26], [12.55, 1.05, 2.29], [12.23, 1.06, 6.6], [0.46, 6.38, 3.31], [11.7, 3.44, 12.59], [13.64, 4.47, 11.42], [0.62, 4.41, 1.75], [0.79, 11.78, 3.0], [9.93, 0.54, 5.88], [3.95, 2.31, 0.98], [12.35, 3.25, 1.16], [12.96, 5.85, 8.05], [10.26, 1.04, 9.94], [1.42, 13.39, 4.8], [8.03, 2.08, 9.97], [13.67, 6.66, 10.22], [0.63, 4.32, 6.86], [2.09, 3.18, 8.5], [13.4, 12.88, 1.12], [1.75, 5.92, 5.39], [10.49, 6.61, 13.33], [13.71, 12.85, 6.73], [11.92, 11.36, 8.91], [9.32, 12.12, 2.87], [2.14, 7.27, 9.46]], "In": [[8.72, 12.2, 6.72], [2.76, 11.36, 8.5], [6.75, 11.89, 10.76], [11.59, 11.16, 0.06], [0.52, 11.71, 11.07], [6.01, 1.65, 3.65], [2.93, 7.74, 6.91], [7.84, 9.04, 10.34], [6.98, 6.18, 4.43], [6.66, 8.38, 0.47], [5.82, 5.19, 8.65], [1.01, 8.26, 1.51], [5.61, 10.61, 4.98], [8.92, 5.03, 6.78], [9.11, 0.81, 13.62], [4.69, 11.95, 2.52], [5.9, 3.76, 12.04], [4.85, 6.35, 0.81], [0.06, 10.06, 6.26], [4.01, 1.83, 7.17]], "Se": [[9.25, 6.08, 1.99], [12.66, 10.78, 3.94], [7.17, 8.95, 3.11], [9.72, 12.58, 9.36], [3.14, 2.98, 12.59], [5.85, 3.89, 0.99], [3.2, 4.96, 9.75], [5.8, 7.1, 11.1], [2.72, 10.22, 6.05], [8.14, 2.2, 6.22], [5.13, 3.81, 5.68], [11.62, 10.31, 11.31], [8.88, 2.07, 2.26], [9.44, 4.27, 12.63], [6.38, 12.8, 7.86], [5.4, 10.72, 13.8], [10.06, 7.61, 9.34], [1.5, 13.62, 8.35], [4.84, 9.99, 9.19], [7.29, 12.77, 3.93], [4.87, 0.17, 0.7], [12.1, 8.6, 0.88], [8.89, 8.5, 12.97], [2.53, 6.86, 13.36], [3.24, 12.39, 11.2], [1.17, 10.21, 13.21], [11.08, 4.38, 8.7], [3.76, 13.73, 5.26], [1.11, 0.43, 13.7], [5.58, 7.25, 6.83], [0.7, 9.84, 9.23], [8.99, 11.98, 0.44], [2.47, 10.13, 2.62], [4.3, 6.68, 3.34], [7.01, 1.02, 11.94]]}}, "density": {"method": "The volume that VASP's r²SCAN+rVV10 gave after the learned potential's quench.", "known_error": "It was about 4% under the measured density in 32 chalcogenide glasses and films.", "g_per_cm3": 5.38}, "thermal_conductivity": {"method": "Calculated by the harmonic theory of Allen and Feldman, in r²SCAN+rVV10 without spin, by our plane-wave PAW DFT code. That relaxed the cell's atoms again at its volume, to 0.003 eV/Å, and found its force constants by perturbation theory, at 300 eV and Γ. They were interpolated to 4×4×4 wavevectors, with the long-ranged forces of the Born charges. A mode's diffusivity sums its couplings to the others by the heat flux, and we gave that sum's delta function a Gaussian's standard deviation of 0.4 meV, which is four spacings of the lower half of the modes. The modes have Bose–Einstein statistics, and the structure is frozen at every temperature. Anharmonicity, the long free paths of sound waves, any electrons' heat and a film's interfaces are left out.", "known_error": "It usually reads low, and it failed its check on changes. For about 35 chalcogenide glasses and films at room temperature, it gave a median of about 0.75 of the measured value, and 0.6 to 1.15 for eight in ten. Most bulk selenides read about 0.7, as did Ge₂Sb₂Te₅, the best-measured film, while one laboratory's films and two Te-rich glasses mostly read high. It followed the changes among bulk Ge–Ga–Se glasses, but among like tellurides it did worse than assuming none. Other temperatures are unchecked, and many such glasses soften or crystallise below 600 K.", "at_300_k_w_per_m_k": 0.239, "along_x_y_and_z_at_300_k_w_per_m_k": [0.214, 0.241, 0.261], "by_temperature_w_per_m_k": {"100 K": 0.206, "150 K": 0.225, "200 K": 0.233, "250 K": 0.236, "300 K": 0.239, "400 K": 0.241, "500 K": 0.242, "600 K": 0.242}}, "dielectric_response": {"method": "Perturbation theory in r²SCAN+rVV10 by our DFT code, on one shifted k-point, with the ions' part from the harmonic modes at Γ. One soft mode can dominate that part in a cell.", "known_error": "These weren't checked against measurements, and defect levels in a quenched cell's gap can inflate them. In 99 chalcogenide cells the electronic constant was a median 6% above that of a method in VASP, and the static one 9%. In this cell, the program warned that the k-points may be too few for this response.", "electronic_dielectric_constant": 21.9, "static_dielectric_constant": 40.4, "mean_born_charges_e": {"Ge": 0.94, "In": 2.71, "Se": -2.84}}, "run_times": ["r²SCAN+rVV10 relaxation, perturbation theory with a field and Allen–Feldman sums in our DFT code (103 atoms): 1,064 s on 16 vCPUs (AMD EPYC)."]}